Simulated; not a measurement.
{"formula": "Na2LaAcTe4", "space_group": "P2/m", "property": "orbital make-up of the electronic states", "method": {"name": "r²SCAN+rVV10, with Löwdin's projections of the states", "program": "our DFT code", "known_error": "In our tests on 61 crystals, our DFT code and VASP agreed within 0.05 eV on a centre and 1 point on a share nine times in ten, but another choice of orbitals often changes a share by 10 to 60% of itself, and typically moves a centre by 0.1 eV, or by 0.3 for an early metal's d and 0.7 for a metal's p."}, "notes": ["Our DFT code projects the states on free atoms' orbitals, made orthogonal by Löwdin's method, and our own script averages over energy, so counts and shares are approximate.", "A shell's centre is the mean energy of the middle 80% of its filled states, over all its element's atoms, and its marks are the means around their 10% and 90% points. Its count includes its share of the bonds, so a formally empty shell has one too.", "Energies are from the valence-band top, and states are counted down to −12 eV, or −17 for La 5d, Ac 6d, Te 5s and Te 5p. A shell may have gaps between its marks, so its centre is a mean and needn't be a level. Weight in a distant band can pull a mark far out, and the centre too.", "The shares of the highest filled and the lowest empty state are means over any states that are degenerate with them. Those within 0.3 eV can differ, since a flatter band nearby can outweigh that state.", "The rest of the states lies in shells that aren't named, such as most elements' outer s, or in no orbital, as between the atoms. Most metals' empty p shells aren't projected on, so their neighbours' counts and shares take in part of that weight.", "The d shells of La and Ac are wide enough to take in part of the neighbours' states, so their weight in the filled states can be too high.", "The f shell of La is empty in the free atom, so its count is mixed in from other states, and its weight in the filled states depends much on the projection.", "The f shell of Ac is empty in the free atom, so its count is mixed in from other states, and its weight in the filled states depends much on the projection.", "r²SCAN puts the empty f levels of La too low, so their share of the lowest empty states can be too high.", "These states are calculated without spin–orbit coupling, which would split Te 5p.", "The remaining notes are on the crystal's structure and ground state.", "The gap in r²SCAN+rVV10 is typically 20 to 30% too narrow, by our tests.", "With spin–orbit coupling a gap in r²SCAN+rVV10 is usually too narrow, so it needn't be nearer the real one than the gap without."], "values": {"filled_shells": {"La 5d": {"electrons_per_atom": 1.8, "centre_eV": null, "lower_mark_eV": null, "upper_mark_eV": -0.8}, "La 4f": {"electrons_per_atom": 0.2, "centre_eV": -0.76, "lower_mark_eV": -2.8, "upper_mark_eV": -0.3}, "Ac 6d": {"electrons_per_atom": 1.9, "centre_eV": null, "lower_mark_eV": null, "upper_mark_eV": -0.8}, "Ac 5f": {"electrons_per_atom": 0.4, "centre_eV": -1.96, "lower_mark_eV": -9.5, "upper_mark_eV": -0.3}, "Te 5s": {"electrons_per_atom": 1.7, "centre_eV": -9.69, "lower_mark_eV": -10.0, "upper_mark_eV": -9.4}, "Te 5p": {"electrons_per_atom": 4.8, "centre_eV": -1.3, "lower_mark_eV": -2.4, "upper_mark_eV": -0.4}}, "shares_within_0.3_eV_of_the_valence_band_top_percent": {"Te 5p": 88, "Ac 5f": 4, "La 4f": 3, "Ac 6d": 1, "La 5d": 1, "the rest": 2}, "shares_within_0.3_eV_of_the_conduction_band_bottom_percent": {"La 5d": 45, "Ac 6d": 34, "Te 5p": 8, "La 4f": 3, "Ac 5f": 1, "the rest": 9}, "shares_of_the_highest_filled_state_percent": {"Te 5p": 88, "Ac 5f": 5, "La 4f": 5, "the rest": 2}, "shares_of_the_lowest_empty_state_percent": {"La 5d": 48, "Ac 6d": 35, "Te 5p": 8, "the rest": 8}}, "structure": {"cell": {"a": 7.894, "b": 4.683, "c": 8.115, "beta": 110.03}, "sites": [["Na", "1a", 0, 0, 0], ["Na", "1f", 0, 0.5, 0.5], ["La", "1e", 0.5, 0.5, 0], ["Ac", "1g", 0.5, 0, 0.5], ["Te", "2m", 0.2528, 0, 0.7573], ["Te", "2n", 0.2484, 0.5, 0.2429]], "relaxed_in": "r²SCAN+rVV10", "starting_structure": "a calculated one from the Alexandria database"}, "ground_state": {"method": "r²SCAN+rVV10", "program": "our DFT code", "energy_above_hull_meV_per_atom": 3, "magnetic_order": "none"}, "notes_on_the_results": {"notes": ["Part of La 5d lies far down, among the s bands, which pull its lower mark down to −8.1 eV, and can pull its centre too, which comes out at −2.06 eV, so neither is given as a value.", "Part of Ac 6d lies far down, among the s bands, which pull its lower mark down to −9.7 eV, and can pull its centre too, which comes out at −2.53 eV, so neither is given as a value."]}, "run_times": {"this_property": ["Our DFT code, r²SCAN+rVV10 single point with density of states (8 atoms, 96 k-points, 768-point k-mesh for the density of states): 46 s on 16 vCPUs (Intel Xeon)."]}}